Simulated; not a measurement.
{"formula": "LaFe2Al8", "space_group": "Pbam", "property": "Bader charges", "method": {"name": "r²SCAN, with Bader's analysis of the density", "program": "our DFT code", "known_error": "In our tests on over 100 crystals, our DFT code's and VASP's mean charges of an element differed by 0.01 e in the median, and by about 0.3 e at most, in perchlorates, where our DFT code's match a calculation with all the electrons."}, "notes": ["Sites are numbered by element in the order of the structure's list, and are given only where an element's atoms differ by 0.05 e or more.", "A Bader charge is not an oxidation state: in a salt it's usually smaller, and in an alloy it also counts how the atoms share the space.", "Our own script averages the atoms' charges, and gives any maximum of the density on a bond between two like atoms of a non-metal or metalloid to those atoms.", "Electrons between the atoms, as in an electride, count as an atom's unless the density has a maximum there.", "The remaining notes are on the crystal's structure and ground state.", "r²SCAN can give a metal moments that are too large, or that the real one lacks, and can choose the wrong order."], "values": {"mean_charges_e": {"La": 1.21, "Fe": -3.97, "Al": 0.84}, "charges_of_unlike_sites_e": {"Fe1": -3.27, "Fe2": -4.68, "Al1": 1.29, "Al2": 1.48, "Al3": 1.12, "Al4": 1.25, "Al5": 0.63, "Al6": 0.42, "Al7": 0.38, "Al8": 0.78, "Al9": 0.78}, "mean_basin_volumes_Å3": {"La": 22.2, "Fe": 29.6, "Al": 12.7}}, "structure": {"cell": {"a": 12.528, "b": 14.334, "c": 4.068}, "sites": [["La", "4g", 0.1599, 0.1812, 0], ["Fe", "4g", 0.0314, 0.5868, 0], ["Fe", "4g", 0.1478, 0.9014, 0], ["Al", "2a", 0, 0, 0], ["Al", "2d", 0, 0.5, 0.5], ["Al", "4g", 0.0929, 0.7451, 0], ["Al", "4g", 0.1679, 0.4532, 0], ["Al", "4h", 0.0272, 0.8678, 0.5], ["Al", "4h", 0.0479, 0.3215, 0.5], ["Al", "4h", 0.1578, 0.6199, 0.5], ["Al", "4h", 0.1676, 0.0056, 0.5], ["Al", "4h", 0.2325, 0.828, 0.5]], "relaxed_in": "r²SCAN", "starting_structure": "a calculated one from the Materials Project"}, "ground_state": {"method": "r²SCAN", "program": "our DFT code", "energy_above_hull_meV_per_atom": 0, "magnetic_order": "antiferromagnetic"}, "run_times": {"this_property": ["Our DFT code, r²SCAN single point with Bader charges (88 atoms, 72 k-points, spin-polarised): 11 min on 16 vCPUs (AMD EPYC)."]}}